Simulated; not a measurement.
{"formula": "La2MgSn8", "space_group": "P4/mmm", "property": "Mössbauer parameters", "of": {"nucleus": "119Sn"}, "method": {"name": "r²SCAN", "program": "dft", "known_error": "In our tests its isomer shifts missed 27 measured ones by 0.12 mm/s on average, and its splittings were typically a quarter off, and too large for tin(II)."}, "notes": ["The parameters are for atoms at rest. Velocities are for the γ ray of 23.87 keV. The splitting has the sign of eQVzz, for the excited level's tabulated quadrupole moment Q of −132 mb (Stone, IAEA, INDC(NDS)-0833, 2021). A site's number counts its element's sites in the structure's order.", "The isomer shift is against CaSnO₃ or SnO₂, from the density at the nucleus by a straight line that is fitted to the measured shifts of 27 sites. How well it ranks similar crystals hasn't been tested.", "Spin–orbit coupling is left out, which can move the gradients at and beside Sn. In our tests it moved some heavy elements' by next to nothing, and Bi's in Bi₂Se₃ by over half.", "The remaining notes are on the crystal's structure and ground state.", "r²SCAN puts grey tin, the reference for Sn, about 0.1 eV per atom too far below white tin, the metal (against the real difference in Mehl et al., arXiv:2010.07168). So a metal's formation energy can be about 0.1 eV too high for each Sn atom, as our fit to measured intermetallics also finds, with a wide scatter. That changes its energy above the hull only where elemental Sn is a competing phase."], "values": {"sites": {"Sn1": {"isomer_shift_mm_per_s": 2.41, "quadrupole_splitting_mm_per_s": -1.53, "Vzz_1e21_V_per_m2": 18.3, "asymmetry": 0.17, "Vzz_axis": "at right angles to c"}, "Sn2": {"isomer_shift_mm_per_s": 2.52, "quadrupole_splitting_mm_per_s": -1.69, "Vzz_1e21_V_per_m2": 20.3, "asymmetry": 0, "Vzz_axis": "along c"}, "Sn3": {"isomer_shift_mm_per_s": 2.58, "quadrupole_splitting_mm_per_s": -1.15, "Vzz_1e21_V_per_m2": 13.9, "asymmetry": 0.04, "Vzz_axis": "at right angles to c"}}, "mean_isomer_shift_mm_per_s": 2.52}, "structure": {"cell": {"a": 4.737, "c": 13.608}, "sites": [["La", "2g", 0, 0, 0.3254], ["Mg", "1a", 0, 0, 0], ["Sn", "2e", 0, 0.5, 0.5], ["Sn", "2h", 0.5, 0.5, 0.3124], ["Sn", "4i", 0, 0.5, 0.137]], "relaxed_in": "r²SCAN", "starting_structure": "a calculated one from the Alexandria database"}, "ground_state": {"method": "r²SCAN", "program": "dft", "energy_above_hull_meV_per_atom": 69, "magnetic_order": "none"}, "notes_on_the_results": {"notes": ["By Löwdin's projections, Sn1's valence shell holds 1.50 s and 2.51 p electrons, of which the p orbital along the axis of Vzz holds 0.72 electrons, and the two across it 0.90 each on average; Sn2's valence shell holds 1.53 s and 2.47 p electrons, of which the p orbital along the axis of Vzz holds 0.68 electrons, and the two across it 0.89 each on average; Sn3's valence shell holds 1.65 s and 2.69 p electrons, of which the p orbital along the axis of Vzz holds 0.75 electrons, and the two across it 0.97 each on average. These counts move charge from anions to cations, so they compare only between sites with like neighbours, and to about 0.03 electron. In our tests such counts followed large changes of a gradient, but not always those of about 10%. In a few test crystals an s electron was worth about +3.6 mm/s of shift, and a p electron −0.4."]}, "run_times": {"this_property": ["r²SCAN single point with electric field gradients (11 atoms, 588 k-points): 9 s on 16 vCPUs (AMD EPYC).", "r²SCAN single point with electric field gradients (11 atoms, 288 k-points): 26 s on 4 vCPUs (AMD EPYC).", "r²SCAN single point (11 atoms, 288 k-points): 35 s on 4 vCPUs (AMD EPYC).", "Together these used 6.5 vCPU-minutes."]}}